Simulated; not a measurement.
{"property": "XPS core-level shifts at a defect", "host": "Hf₀.₅Zr₀.₅O₂ in hafnia's polar orthorhombic form, with Hf and Zr in alternate (001) planes", "formula": "HfZrO4", "space_group": "Pc", "defect": "a vacancy of Zr next to an interstitial H", "symbol": "v_Zr–H_i(-3)", "charge": -3, "series": ["Core-level shifts of the host's atoms around an interstitial guest next to a vacancy of Zr in Hf₀.₅Zr₀.₅O₂ in hafnia's polar orthorhombic form, with Hf and Zr in alternate (001) planes"], "method": "Every value is calculated by DFT, and not measured, in the plane-wave PAW program VASP 6.6.1. The cell has 144 sites, on a lattice from r²SCAN in our DFT code, with one mean-value k-point, a cutoff of 410 eV and the PAW files H, Hf_sv_GW, O and Zr_sv. The start is the lowest state of this charge in an earlier search of many sites, shapes and spins, in r²SCAN and HSE06. Its relaxation is in the meta-GGA r²SCAN, as a closed shell. That state's bonds, charges and core levels are used to choose at most three atoms, within 5.5 Å of the defect. On that structure, r²SCAN, the screened hybrid HSE06 and the GGA PBEsol give each one's binding energy as the difference of two total energies (ΔSCF), without and with a whole core hole. Its electron leaves the cell, the valence electrons relax, and the atoms and the other core electrons are held. The hole has no spin, and there is no spin–orbit coupling. Such an energy holds a constant of the PAW file, so only its shift is given, from a reference in the same supercell. Our own code aligns each cell with the perfect one by its far atoms' core levels, and takes out the potential of a charged defect's images, as Kumagai and Oba's point charges (Phys. Rev. B 89, 195205) in the crystal's calculated static permittivity. Bader charges are from critic2, with the smooth valence density summed in the whole density's basins, so they can differ from all-electron ones. The warm-ups start from neutral atoms' density, which in a charged cell draws a harmless warning from VASP's mixer (BRMIX).", "definitions": "A positive shift is to a higher binding energy. It's that between two peaks of one sample, with one Fermi level, in the limit of few defects. A defect that moves the Fermi level also moves all the peaks together, which isn't counted. A charged defect's own potential is counted, with no screening by free carriers or by a nearby defect of the other sign. The initial-state part is from the Kohn–Sham core level in the ground state, and the screening part is the rest, which is negative where the electrons screen the hole better than at the reference. The final state is the one that an SCF with a closed shell reached, and there are no satellites, widths or intensities. Few atoms lie beside a dilute defect, so a shift doesn't show that its peak could be seen. A small v is a vacancy.", "lab_check": "This method missed its lab check, whose mark was a mean miss of 25%. On 36 shifts of a host's atom with one or two known bonds changed, r²SCAN's mean miss was 0.63 eV, or 56% of the measured shifts' mean size (59% in HSE06 and 52% in PBEsol). Of the 34 that were measured at 0.3 eV or more, it gave 33 the right sign and 1 almost no shift, but it gave the smaller shift of Si–H in silicon the wrong sign. All are lines of O, C, Si, Ge or As, so no metal's line was checked, and none was measured at a lone defect in a bulk crystal. They are of the same bond at a surface, at an interface or in a film, where its strain, screening and charge differ. Our shift was too large in 13 of the 14 where our defect was charged (mostly O–H), and too small in 15 of the 22 where it was neutral. On 6 shifts between two forms of a guest, mostly in heavily doped or implanted samples, r²SCAN's mean miss was 2.55 eV (89%), with every sign right. Most of that miss is from two shifts in SiO₂ between forms of opposite charge, which it made about 2.5 times too large.", "known_error": "In our tests in r²SCAN, a cell about twice as large moved 35 shifts at 16 charged defects by a mean 0.02 eV (1.5% of their mean size) and at most 0.08, and 12 shifts at 6 neutral ones by a mean 0.04 eV (6%) and at most 0.15, at a deep defect in silicon. A cutoff of 600 eV with harder PAW files for the light elements moved 20 shifts by a mean 0.01 eV (0.7%). Like atoms' core levels in the perfect cells differ by up to 0.04 eV, and mostly by under 0.01, so a shift of under 0.1 eV means little. Searching 61 defects again, with three times the random moves, found a lower state at 7 of their 183 stable charges (4%).", "notes": ["H has no core level.", "In our tests on a few gas molecules, this PAW file for Hf, with its frozen core, made Hf 4f shifts from the HfO₂ molecule's line about 0.3 eV (19%) larger than all-electron ΔSCF's in PySCF."], "lines": [{"line": "O 1s", "atom": "O2", "which": "an O that is bonded to H, and is on or near a site of its own, 1.0 Å from the nearest part of the defect", "neighbours_in_r²SCAN": "1 H at 0.97 Å, 1 Hf at 2.14 Å and 1 Zr at 2.17 Å", "Bader_charge_in_r²SCAN_e": -1.38, "against": "the line of O on the same kind of site in the perfect crystal", "shift_eV": {"r²SCAN": 0.99, "HSE06": 0.97, "PBEsol": 0.87}, "shift_from_the_mean_line_of_all_its_sites_eV": {"r²SCAN": 0.77, "HSE06": 0.73, "PBEsol": 0.65}, "agreement_between_methods": "The three methods agree on the sign. They span 0.12 eV, or 13% of their mean size.", "parts_in_r²SCAN_eV": {"initial_state": 0.17, "screening": 0.82}, "alignment_and_images_included_in_r²SCAN_eV": -0.59, "reference_sites_in_r²SCAN": [{"share": 0.25, "neighbours": "2 Hf at 2.12 to 2.24 Å and 2 Zr at 2.15 to 2.26 Å", "Bader_charge_e": -1.34, "shift_from_the_mean_eV": 0.21}, {"share": 0.25, "neighbours": "2 Hf at 2.13 to 2.25 Å and 2 Zr at 2.13 to 2.26 Å", "Bader_charge_e": -1.34, "shift_from_the_mean_eV": 0.23}, {"share": 0.25, "neighbours": "2 Hf at 2.04 to 2.13 Å and 1 Zr at 2.17 Å", "Bader_charge_e": -1.32, "shift_from_the_mean_eV": -0.22}, {"is_this_atom's": true, "share": 0.25, "neighbours": "2 Zr at 2.04 to 2.16 Å and 1 Hf at 2.13 Å", "Bader_charge_e": -1.32, "shift_from_the_mean_eV": -0.22}]}, {"line": "O 1s", "atom": "O3", "which": "of the O at and around the defect, the one with the largest initial-state shift, which is on or near a site of its own, 2.3 Å from the nearest part of the defect", "neighbours_in_r²SCAN": "2 Hf at 2.06 to 2.09 Å and 1 Zr at 2.13 Å", "Bader_charge_in_r²SCAN_e": -1.27, "against": "the line of O on the same kind of site in the perfect crystal", "shift_eV": {"r²SCAN": -1.22, "HSE06": -1.28, "PBEsol": -1.16}, "shift_from_the_mean_line_of_all_its_sites_eV": {"r²SCAN": -0.99, "HSE06": -1.03, "PBEsol": -0.93}, "agreement_between_methods": "The three methods agree on the sign. They span 0.12 eV, or 10% of their mean size.", "parts_in_r²SCAN_eV": {"initial_state": -1.16, "screening": -0.06}, "alignment_and_images_included_in_r²SCAN_eV": -0.58, "reference_sites_in_r²SCAN": [{"share": 0.25, "neighbours": "2 Hf at 2.12 to 2.24 Å and 2 Zr at 2.15 to 2.26 Å", "Bader_charge_e": -1.34, "shift_from_the_mean_eV": 0.21}, {"is_this_atom's": true, "share": 0.25, "neighbours": "2 Hf at 2.13 to 2.25 Å and 2 Zr at 2.13 to 2.26 Å", "Bader_charge_e": -1.34, "shift_from_the_mean_eV": 0.23}, {"share": 0.25, "neighbours": "2 Hf at 2.04 to 2.13 Å and 1 Zr at 2.17 Å", "Bader_charge_e": -1.32, "shift_from_the_mean_eV": -0.22}, {"share": 0.25, "neighbours": "2 Zr at 2.04 to 2.16 Å and 1 Hf at 2.13 Å", "Bader_charge_e": -1.32, "shift_from_the_mean_eV": -0.22}]}, {"line": "Hf 4f", "atom": "Hf17", "which": "of the Hf at and around the defect, the one with the largest initial-state shift, which is on or near a site of its own, 3.4 Å from the nearest part of the defect", "neighbours_in_r²SCAN": "7 O at 1.99 to 2.29 Å", "Bader_charge_in_r²SCAN_e": 2.63, "against": "the line of Hf in the perfect crystal", "shift_eV": {"r²SCAN": -0.74, "HSE06": -0.76, "PBEsol": -0.7}, "agreement_between_methods": "The three methods agree on the sign. They span 0.06 eV, or 8% of their mean size.", "parts_in_r²SCAN_eV": {"initial_state": -0.72, "screening": -0.02}, "alignment_and_images_included_in_r²SCAN_eV": -0.56, "reference_sites_in_r²SCAN": [{"neighbours": "7 O at 2.04 to 2.25 Å", "Bader_charge_e": 2.66}]}], "structure_in_r²SCAN": {"shape": "One H lies between the sites, with 1 O at 0.97 Å. A 7-fold site of Zr is empty, 1.09 Å from the H.", "largest_force_eV_per_Å": 0.03, "triplet_above_the_closed_shell_at_this_structure_and_k_point_eV": 4.52, "nearest_and_most_shifted_atoms": {"columns": "atom, x, y and z (Å from the defect's middle), Bader charge (e), and initial-state shift (eV; Hf 4f, O 1s and Zr 3d) from its own site in the perfect crystal, or for one of the defect's own atoms from its reference", "rows": ["H1 0.211 -0.468 -0.182 +0.70 –", "O2 0.614 -1.287 -0.511 -1.38 +0.17", "O3 1.308 1.497 1.493 -1.27 -1.16", "O4 -2.060 -0.616 -0.662 -1.25 -0.97", "O5 -1.515 1.941 1.551 -1.28 -1.03", "O6 -1.432 2.008 -1.203 -1.29 -1.13", "O7 -0.790 -0.544 2.366 -1.25 -1.09", "O8 1.497 1.598 -1.212 -1.27 -0.92", "Hf9 0.104 -2.217 -2.370 +2.65 -0.27", "Zr10 2.446 -2.203 0.211 +2.66 -0.32", "O11 1.887 -1.252 2.052 -1.32 -0.42", "O12 3.266 -0.515 -0.550 -1.33 -0.32", "O13 -0.777 -0.567 -3.126 -1.32 -0.39", "O14 -1.236 -3.260 -1.109 -1.34 -0.37", "Hf15 -2.460 0.486 -2.303 +2.65 -0.59", "Hf16 0.116 2.733 2.639 +2.64 -0.53", "Hf17 -2.451 0.496 2.706 +2.63 -0.72", "Zr18 -2.826 -2.178 0.184 +2.63 -0.71"]}, "primitive_cell_Å": ["0.0000 5.0511 0.0000", "-0.0077 0.0000 5.0781", "5.2654 0.0000 -0.0080"], "supercell_matrix": [[-2, 1, -1], [1, -2, -1], [-1, -2, 1]], "nearest_image_Å": 12.5}, "run_times": ["r²SCAN relaxation in VASP, with core levels and a triplet's single point (144 atoms): 1,028 s on 16 vCPUs (AMD EPYC).", "r²SCAN relaxation of the perfect cell in VASP, with core levels (144 atoms): 748 s on 16 vCPUs (AMD EPYC).", "r²SCAN single point in VASP, and its Bader charges in critic2, 2 runs (144 atoms): 182 to 243 s each on 16 vCPUs (AMD EPYC).", "r²SCAN single points without a core hole and with each, in VASP, from a semilocal warm-up, 3 runs (144 atoms): 438 to 1,071 s each on 16 vCPUs (AMD EPYC).", "HSE06 single point without a core hole, in VASP, from a semilocal warm-up, 2 runs (144 atoms): 1,203 to 1,276 s each on 16 vCPUs (AMD EPYC).", "HSE06 single point with a core hole, in VASP, from a semilocal warm-up, 8 runs (144 atoms): 953 to 1,464 s each on 16 vCPUs (AMD EPYC, Intel Xeon).", "PBEsol single points without a core hole and with each, in VASP, from a semilocal warm-up, 3 runs (144 atoms): 208 to 589 s each on 16 vCPUs (AMD EPYC).", "PBEsol single point without a core hole, in VASP, from a semilocal warm-up (144 atoms): 122 s on 16 vCPUs (AMD EPYC)."]}